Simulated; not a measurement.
{"formula": "RbMnIBr2", "space_group": "P2_1/m", "property": "refractive index and optical absorption", "method": {"name": "r²SCAN+U+rVV10 by independent particles, moved to HSE06's gap, without excitons, local fields, phonons or spin–orbit coupling", "program": "dft", "known_error": "We have no test on magnets, and in our tests on 54 other crystals with direct gaps over 1.2 eV, it missed the refractive index measured below the gap by 3% on average."}, "notes": ["Spin–orbit coupling, which is left out, narrows the band gap by an estimated 0.16 eV, and may move the onsets by as much.", "The onsets share the error of HSE06's gap. We have no test on such salts of divalent manganese, and in our tests on ten ionic halides without moments, to which it gave 4 to 6 eV, HSE06 was 1.1 to 2.6 eV narrower than the measured band gap.", "The remaining notes are on the crystal's structure and ground state.", "In our tests on five chlorides and bromides, the gap in r²SCAN with a U was up to 1.5 eV too narrow.", "With spin–orbit coupling a gap in r²SCAN+U+rVV10 is usually too narrow, so it needn't be nearer the real one than the gap without.", "r²SCAN+U+rVV10 can choose the wrong magnetic order, or give one to a crystal that really has none."], "caution": "The crystal's structure or ground state is in some doubt; see the notes after the results.", "structure": {"cell": {"a": 8.097, "b": 5.777, "c": 7.654, "beta": 82.78}, "sites": [["Rb", "2e", 0.1086, 0.25, 0.2991], ["Mn", "2e", 0.4643, 0.25, 0.8201], ["I", "2e", 0.1339, 0.25, 0.8036], ["Br", "2e", 0.5312, 0.25, 0.1387], ["Br", "2e", 0.7003, 0.25, 0.5813]], "relaxed_in": "r²SCAN+U+rVV10 (U = 1.7 eV on Mn)", "starting_structure": "a calculated one from the Alexandria database"}, "values": {"refractive_index_at_long_wavelengths": 1.82, "electronic_permittivity": 3.32, "refractive_index_at_589_nm": 1.87, "refractive_index_at_589_nm_by_polarisation": {"along c": 1.84, "along b": 1.86, "perpendicular to the bc plane": 1.9}, "birefringence_at_long_wavelengths": 0.045, "birefringence_at_589_nm": 0.053, "abbe_number": 26, "onset_of_direct_absorption_at_1_per_μm_eV": 4.68, "onset_above_band_gap_eV": 0.09, "onset_of_direct_absorption_at_10_per_μm_eV": 4.91, "direct_absorption_at_589_nm_per_μm": 0, "efficiency_of_an_ideal_solar_cell_0.5_μm_thick_by_direct_absorption_percent": 0.0}, "ground_state": {"method": "r²SCAN+U+rVV10", "program": "dft", "energy_above_hull_meV_per_atom": 55, "magnetic_order": "antiferromagnetic"}, "notes_on_the_results": {"notes": ["Every transition is moved up by 0.64 eV, which makes the least direct gap 4.60 eV, as in HSE06. That is also its band gap.", "The transition across r²SCAN+U+rVV10's least direct gap is allowed: its Kane energy 2|p|²/m is 1.39 eV, as a mean over polarisations.", "Some polarisation reaches 1 per μm at 4.61 eV, and at 4.77 eV all of them do, a spread of 0.16 eV. The first polarisation lies at 34° from c and the last at 49° from a, 83° apart.", "Up to 12 eV, the mean ε₂, smoothed by 0.1 eV, has peaks of 2.6 at 5.9 eV and 4.9 at 8.2 eV.", "In a magnet one shift for all transitions is crude, and those within an ion's own shell, which colour many such crystals, are missing. Its magnetic order, with its orbitals, has less symmetry than the given structure, and so adds to any difference between polarisations. Domains, or warmth, would average that part out. If p, d or f levels of I form a band edge, spin–orbit coupling mixes them, which can shrink the spread between polarisations.", "The remaining notes are on the crystal's structure and ground state.", "The crystal's relaxation moved far from the starting structure."]}, "run_times": {"this_property": ["HSE06 single point with band energies (20 atoms, 8 k-points, bands at 5 k-points, spin-polarised): 45 s on 32 vCPUs (Intel Xeon).", "r²SCAN+U+rVV10 single point with independent-particle optics (20 atoms, 60 k-points, 251 bands, k·p interpolation between the k-points, spin-polarised): 3.3 min on 16 vCPUs (Intel Xeon).", "r²SCAN+U+rVV10 single point with independent-particle optics (20 atoms, 60 k-points, 1 k-point for the optics, 76 empty bands, spin-polarised): 36 s on 16 vCPUs (AMD EPYC).", "Together these used 86 vCPU-minutes."]}}